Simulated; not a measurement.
{"formula": "Fe2Si", "space_group": "P-62m", "property": "magnetic ground state among collinear orders", "method": {"name": "r²SCAN", "program": "dft", "known_error": "On metals of V to Ni other than oxides and halides in our tests, it told rightly whether a magnet has a net moment or is an antiferromagnet in 82 of 96, made strong magnets' net moments 14% too large on average, and gave moments to 13 of 22 that have no magnetic order. Its competing phases and elements may have used any of our builds. Put on one zero, their energies agreed within 0.13 meV per atom in nine of ten, but about one magnetic run in fifty ended in another state."}, "notes": ["The moments are spins alone, and a site's is that within a sphere whose radius is about 0.4 of its atom's shortest bond.", "A label such as Fe1 counts that element's sites, in the structure's order.", "Moments that are too large can reverse the polarisation's sign, as they do in iron.", "r²SCAN puts the magnetic metals Cr, Fe and Co too low in energy beside many of their compounds, so one that has been made can seem unstable, most of all where that element is among its competing phases.", "In our tests r²SCAN made most magnetic metals' net moments too large, a few by over half. A weak moment can be several times too large, and even a large one may not be real."], "caution": "Some of these results are doubtful; see the notes after them.", "structure": {"cell": {"a": 6.334, "c": 2.987}, "sites": [["Fe", "3f", 0.3918, 0, 0], ["Fe", "3g", 0.732, 0, 0.5], ["Si", "1a", 0, 0, 0], ["Si", "2d", "1/3", "2/3", 0.5]], "relaxed_in": "r²SCAN", "starting_structure": "a calculated one from the Open Quantum Materials Database"}, "values": {"magnetic_order": "ferromagnetic", "kind_of_order_is_decided_in_this_method": true, "net_moment_μB_per_formula_unit": 4.29, "magnetisation_T": 1.45, "site_moments_μB": {"Fe1": 2.55, "Fe2": 2.0, "Si1": -0.1, "Si2": -0.11}, "spin_polarisation_at_fermi_level_percent": -70, "list_of_orders": [{"order": "parallel spins", "energy_meV_per_magnetic_atom": 0}, {"order": "spins opposed in 1/3 of the Fe1–Fe2 pairs at 2.62 Å, 1/3 at 2.66 Å and 2/3 of the Fe2–Fe2 pairs at 2.95 Å", "energy_meV_per_magnetic_atom": 117}, {"order": "spins opposed in 2/3 of the Fe1–Fe2 pairs at 2.62 Å, none at 2.66 Å and none of the Fe2–Fe2 pairs at 2.95 Å", "energy_meV_per_magnetic_atom": 136}, {"order": "spins opposed in all of the Fe1–Fe2 pairs at 2.62 Å, 1/3 at 2.66 Å and 2/3 of the Fe2–Fe2 pairs at 2.95 Å", "energy_meV_per_magnetic_atom": 284}]}, "ground_state": {"method": "r²SCAN", "program": "dft", "energy_above_hull_meV_per_atom": 14}, "notes_on_the_results": {"notes": ["By their coarse meshes of k-points, the list's energies can be several meV off.", "The polarisation is averaged over about 0.1 eV, and is negative since it favours the minority spin.", "This is the lowest state found from 15 collinear starts. The list's distances and energies, per Fe, are from rougher runs with fewer k-points, on the structure relaxed from parallel spins. With the two compared states relaxed and with the full k-points, the best other state lies 58 meV per Fe higher. The list leaves out further states, from +198 up.", "The best other state, which lay at +117 meV per Fe in the rougher runs, has relaxed into a structure that differs from the ground state's by a strain of up to 1.5% and shifts of up to 0.18 Å. A start with parallel spins that is relaxed from there reaches no clearly lower form."]}}